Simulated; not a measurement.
{"material": "amorphous SiO₂/largely crystalline HfO₂ with an oxide layer of 50% Po and 50% Ta", "family": "dipole layers between amorphous silica and largely crystalline hafnia", "design": {"dopant": "Po", "codopant": "Ta", "share": 50}, "added_cations_1e14_per_cm2": {"Po": 3.63, "Ta": 3.63}, "method": "Learned potentials made this structure. NEP89 quenched the two films, and PET-MAD relaxed them, and then, with every mass set to 25 u, melted the middle of the stack at 5000 K, held it at 3200 K for 4.5 ps, cooled it to 1400 K in 9 ps and then to 100 K, and relaxed it. r²SCAN at 500 eV (PAW, Γ point, dipole correction) then relaxed it for up to 12 steps, towards 0.12 eV/Å. Atoms tagged 0 stayed where the potentials put them, and those tagged 2 moved as one body. The undoped stacks' and crystalline oxides' values were calculated beforehand in the DFT code, with the same PAW files. A threshold shift is the vacuum step of a blank, which is the same stack with a layer of HfO₂, less this stack's.", "check_against_measurements": "This method missed its check: for six elements, differences between mean shifts were 0.32 V off, where 0.25 was allowed and predicting no change gives 0.44. That supports a large change's direction, and not its size. The other quantities are unchecked. No measured shift was compared for Po.", "limits": "There is no silicon channel, gate metal or fixed charge, and the layer was put at the interface by hand. The potentials have no explicit long-range electrostatics. PET-MAD's energies favour large dipoles more than r²SCAN's do, so it probably exaggerates differences between layers. The slab's free faces can set its gap. The melt's height is fixed by an assumed volume for each oxide, which the added thickness mostly repeats.", "note": "This is one small glass. Its step scatters from glass to glass by 0.6 to 1.2 V, depending on the layer, so only the mean of many is a prediction. A state's shares are as the DFT code divides it among the atoms, and another division would give other shares.", "zero_of_the_shifts": "The blank only adds HfO₂ to HfO₂, which should shift nothing, yet its vacuum step lies 0.26 ± 0.05 V from that of the stack with no layer, for an unknown cause. So the zero of these shifts is unsure by about that much, and those from the blank were mostly more negative than the measured ones.", "threshold_shift_of_all_cells_V": {"mean": -0.796, "standard_error": 0.076, "cells": 125, "mean_from_the_stack_with_no_layer": -0.512}, "r2SCAN": {"vacuum_step_hafnia_less_silica_eV": -1.364, "slab_gap_eV": 3.315, "highest_filled_state_shares": {"Si": 0.0, "O": 0.95, "Hf": 0.05, "Ta": 0.0, "Po": 0.0}, "lowest_empty_state_shares": {"Si": 0.01, "O": 0.47, "Hf": 0.03, "Ta": 0.05, "Po": 0.44}, "threshold_shift_V": -0.553, "largest_force_left_eV_per_angstrom": 0.091, "dopants": {"Po": {"effective_coordination_number": 3.93, "oxygen_bond_angstrom": 2.108, "share_of_its_oxygens_on_Si": 0.33, "share_of_its_oxygens_on_Hf": 0.56}, "Ta": {"effective_coordination_number": 4.66, "oxygen_bond_angstrom": 1.915, "share_of_its_oxygens_on_Si": 0.06, "share_of_its_oxygens_on_Hf": 0.78}}, "Si_O_Si_bridges": 42, "oxygens_on_one_Si": 12, "O_O_bonds": 0}, "structure_from_the_learned_potentials": {"cell_angstrom": [10.5, 10.5, 30.0], "elements": "Si Si O O Si O Si O O O O O Si O O O Si O O O O Si O O Si O O O O O Si O O O O O O Si O O Si O O O Si O O O O O O Si O Si O O O Si O Si Si O Si Si Si Si Si O Si O Si O O O O Hf O Hf O O Hf O O Hf Hf Hf O Hf Hf O Hf O O O O O O O O Hf Hf O O O Hf Hf O Hf O O O O O Hf O O Hf Hf O O O Hf O O O O O Hf O O O Hf Hf O O O O Hf Hf Hf O O O O O O O O O O O Ta Ta Ta Po O O O O O O Po Po Ta O O Po O O O", "tags": "11101100101010010100111100111001100011101110011100100000011110100000011022212222111112112111122221212221221222112112221111211121112221221121212111111111111111111111111111", "positions_angstrom": [[1.946, 5.178, 10.491], [7.537, 4.686, 14.918], [9.518, 7.754, 10.108], [8.092, 8.083, 7.893], [0.242, 2.843, 9.239], [6.357, 7.062, 10.088], [3.524, 4.917, 7.918], [3.116, 3.634, 6.974], [1.21, 9.204, 10.92], [4.098, 6.416, 5.426], [7.028, 3.98, 13.527], [0.769, 2.7, 5.997], [2.087, 10.288, 11.761], [2.774, 8.664, 6.396], [2.64, 6.227, 7.559], [8.672, 3.039, 11.811], [5.498, 5.743, 6.059], [9.928, 8.009, 16.221], [1.29, 6.825, 5.471], [4.812, 10.078, 5.99], [1.38, 6.69, 10.278], [7.579, 4.191, 12.036], [0.693, 4.155, 10.12], [3.911, 1.984, 14.593], [6.309, 0.128, 6.185], [5.06, 5.32, 7.565], [4.508, 7.261, 11.712], [2.497, 5.23, 12.024], [3.18, 4.742, 9.494], [6.863, 2.955, 7.628], [2.055, 2.389, 6.953], [5.137, 1.593, 9.436], [3.136, 0.562, 10.801], [10.346, 6.828, 7.812], [1.585, 2.335, 8.512], [8.13, 5.674, 8.906], [1.121, 0.925, 12.379], [8.714, 1.66, 10.973], [4.961, 8.076, 14.398], [6.619, 6.899, 6.002], [0.409, 7.785, 10.974], [10.155, 1.691, 10.228], [5.19, 9.489, 10.303], [3.594, 10.123, 8.426], [2.75, 7.057, 6.165], [8.136, 5.71, 11.676], [6.523, 4.291, 10.733], [6.856, 8.704, 12.063], [6.418, 1.572, 5.425], [9.166, 7.465, 5.571], [7.693, 1.689, 9.762], [3.431, 10.082, 6.819], [10.021, 4.987, 6.06], [7.791, 7.989, 6.285], [2.642, 0.963, 6.455], [6.151, 4.342, 5.451], [6.517, 0.387, 7.77], [5.846, 7.309, 15.588], [0.108, 7.476, 12.545], [4.294, 0.227, 9.738], [7.126, 10.128, 12.839], [9.66, 3.036, 7.98], [7.221, 5.719, 10.269], [9.029, 7.041, 8.732], [10.364, 6.546, 6.201], [6.956, 3.012, 5.995], [6.589, 1.735, 8.655], [8.534, 3.008, 5.598], [9.867, 3.431, 6.406], [2.214, 8.191, 15.829], [5.701, 8.175, 11.066], [7.341, 9.453, 5.732], [5.935, 7.408, 24.568], [8.327, 9.156, 22.561], [3.127, 0.407, 24.516], [3.338, 5.699, 20.297], [5.606, 2.157, 22.758], [9.744, 0.404, 23.047], [5.934, 0.408, 24.569], [3.078, 9.158, 22.559], [8.465, 5.832, 20.416], [5.749, 0.313, 13.295], [1.941, 0.372, 15.254], [3.354, 9.15, 20.435], [0.526, 1.304, 14.166], [7.079, 9.156, 24.146], [4.743, 7.015, 16.735], [0.268, 0.38, 19.047], [4.493, 7.407, 23.042], [9.16, 1.728, 14.757], [3.497, 8.345, 17.449], [8.24, 0.461, 11.949], [9.536, 5.85, 18.677], [5.606, 5.656, 22.756], [3.077, 2.158, 22.56], [0.685, 0.404, 24.572], [3.077, 5.66, 22.56], [6.949, 0.14, 19.629], [8.375, 3.908, 24.521], [8.438, 7.438, 17.685], [1.83, 5.654, 24.147], [5.934, 3.908, 24.57], [0.355, 9.156, 22.759], [4.49, 10.084, 16.397], [7.08, 5.656, 24.147], [1.83, 2.155, 24.147], [3.92, 1.652, 18.575], [7.079, 2.156, 24.147], [0.685, 3.905, 24.575], [3.126, 3.907, 24.515], [4.302, 0.438, 20.975], [7.036, 4.472, 19.907], [8.327, 2.158, 22.562], [4.129, 10.465, 14.44], [9.119, 2.109, 18.652], [3.127, 7.408, 24.518], [9.743, 7.405, 23.047], [4.494, 3.908, 23.043], [10.207, 3.592, 16.947], [7.92, 9.663, 14.165], [7.186, 0.804, 16.768], [0.134, 3.988, 19.022], [0.355, 5.655, 22.76], [7.232, 5.743, 17.501], [4.642, 5.377, 18.844], [1.66, 4.991, 19.582], [0.354, 2.155, 22.762], [5.453, 0.55, 18.01], [6.347, 2.504, 18.553], [1.826, 0.007, 20.321], [0.687, 7.405, 24.572], [1.832, 9.154, 24.146], [9.743, 3.905, 23.048], [9.598, 4.078, 20.772], [8.376, 7.407, 24.521], [8.376, 0.406, 24.519], [9.478, 7.505, 21.022], [8.311, 9.136, 20.391], [4.494, 0.408, 23.044], [3.052, 1.949, 20.307], [5.605, 9.158, 22.756], [9.508, 0.347, 20.767], [8.327, 5.659, 22.562], [4.292, 7.402, 21.03], [1.174, 2.25, 19.375], [0.005, 9.628, 14.318], [6.507, 5.942, 14.971], [3.923, 5.179, 14.226], [2.969, 9.592, 12.97], [7.624, 3.529, 16.071], [7.126, 8.078, 16.27], [0.876, 9.48, 16.163], [8.63, 1.888, 16.53], [3.791, 3.686, 15.353], [3.254, 6.884, 13.231], [3.941, 3.778, 20.878], [9.375, 9.145, 18.698], [2.724, 7.575, 19.126], [5.134, 3.79, 16.572], [2.364, 4.039, 16.459], [4.615, 9.385, 18.84], [9.189, 8.05, 14.106], [0.519, 4.759, 15.52], [6.079, 4.495, 18.17], [10.22, 0.594, 16.898], [7.442, 7.499, 19.495], [7.654, 2.093, 20.144], [1.0, 3.269, 14.286], [9.047, 5.304, 14.765], [1.647, 9.706, 17.885]]}, "structure_after_r2SCAN": {"cell_angstrom": [10.5, 10.5, 30.0], "elements": "Si Si O O Si O Si O O O O O Si O O O Si O O O O Si O O Si O O O O O Si O O O O O O Si O O Si O O O Si O O O O O O Si O Si O O O Si O Si Si O Si Si Si Si Si O Si O Si O O O O Hf O Hf O O Hf O O Hf Hf Hf O Hf Hf O Hf O O O O O O O O Hf Hf O O O Hf Hf O Hf O O O O O Hf O O Hf Hf O O O Hf O O O O O Hf O O O Hf Hf O O O O Hf Hf Hf O O O O O O O O O O O Ta Ta Ta Po O O O O O O Po Po Ta O O Po O O O", "tags": "11101100101010010100111100111001100011101110011100100000011110100000011022212222111112112111122221212221221222112112221111211121112221221121212111111111111111111111111111", "positions_angstrom": [[1.942, 5.117, 10.503], [7.577, 4.484, 14.867], [9.51, 7.742, 10.114], [8.092, 8.083, 7.893], [0.237, 2.812, 9.235], [6.323, 6.999, 10.044], [3.524, 4.917, 7.918], [3.116, 3.634, 6.974], [1.255, 9.098, 10.928], [4.098, 6.416, 5.426], [7.028, 3.819, 13.469], [0.769, 2.7, 5.997], [2.133, 10.178, 11.759], [2.774, 8.664, 6.396], [2.64, 6.227, 7.559], [8.702, 2.994, 11.752], [5.498, 5.743, 6.059], [10.053, 7.766, 16.197], [1.29, 6.825, 5.471], [4.812, 10.078, 5.99], [1.346, 6.612, 10.274], [7.572, 4.108, 11.984], [0.688, 4.093, 10.155], [3.954, 1.861, 14.554], [6.309, 0.128, 6.185], [5.06, 5.32, 7.565], [4.489, 7.258, 11.672], [2.493, 5.202, 12.037], [3.175, 4.72, 9.491], [6.863, 2.955, 7.628], [2.055, 2.389, 6.953], [5.139, 1.587, 9.442], [3.162, 0.497, 10.821], [10.346, 6.828, 7.812], [1.585, 2.335, 8.512], [8.13, 5.674, 8.906], [1.129, 0.778, 12.388], [8.739, 1.597, 10.941], [5.053, 7.908, 14.37], [6.619, 6.899, 6.002], [0.4, 7.713, 10.976], [10.175, 1.618, 10.193], [5.225, 9.47, 10.267], [3.594, 10.123, 8.426], [2.75, 7.057, 6.165], [8.089, 5.654, 11.679], [6.53, 4.221, 10.675], [6.885, 8.622, 11.997], [6.418, 1.572, 5.425], [9.166, 7.465, 5.571], [7.697, 1.647, 9.753], [3.431, 10.082, 6.819], [10.021, 4.987, 6.06], [7.791, 7.989, 6.285], [2.642, 0.963, 6.455], [6.151, 4.342, 5.451], [6.517, 0.387, 7.77], [5.944, 7.13, 15.539], [0.062, 7.404, 12.541], [4.312, 0.208, 9.733], [7.168, 10.03, 12.791], [9.66, 3.036, 7.98], [7.202, 5.673, 10.248], [9.029, 7.041, 8.732], [10.364, 6.546, 6.201], [6.956, 3.012, 5.995], [6.589, 1.735, 8.655], [8.534, 3.008, 5.598], [9.867, 3.431, 6.406], [2.331, 8.018, 15.767], [5.699, 8.134, 11.014], [7.341, 9.453, 5.732], [5.966, 7.24, 24.529], [8.358, 8.989, 22.522], [3.158, 0.239, 24.476], [3.392, 5.533, 20.258], [5.636, 1.99, 22.718], [9.775, 0.236, 23.007], [5.965, 0.24, 24.529], [3.108, 8.991, 22.519], [8.517, 5.658, 20.386], [5.788, 0.194, 13.277], [2.013, 0.184, 15.231], [3.405, 8.98, 20.401], [0.559, 1.106, 14.182], [7.109, 8.989, 24.106], [4.884, 6.891, 16.733], [0.33, 0.218, 19.011], [4.524, 7.24, 23.002], [9.186, 1.537, 14.743], [3.604, 8.193, 17.416], [8.268, 0.396, 11.919], [9.602, 5.673, 18.639], [5.636, 5.489, 22.717], [3.108, 1.991, 22.52], [0.716, 0.236, 24.532], [3.108, 5.493, 22.52], [7.014, -0.013, 19.64], [8.406, 3.741, 24.481], [8.55, 7.24, 17.658], [1.861, 5.487, 24.107], [5.965, 3.741, 24.531], [0.386, 8.988, 22.719], [4.574, 9.953, 16.377], [7.11, 5.489, 24.107], [1.861, 1.987, 24.107], [3.986, 1.504, 18.552], [7.11, 1.989, 24.107], [0.716, 3.738, 24.535], [3.156, 3.74, 24.475], [4.337, 0.273, 20.933], [7.085, 4.288, 19.919], [8.357, 1.991, 22.523], [4.18, 10.35, 14.436], [9.183, 1.937, 18.621], [3.157, 7.24, 24.478], [9.773, 7.237, 23.007], [4.524, 3.741, 23.003], [10.264, 3.424, 16.895], [7.968, 9.532, 14.093], [7.257, 0.598, 16.763], [0.196, 3.815, 18.977], [0.385, 5.488, 22.72], [7.315, 5.542, 17.485], [4.713, 5.224, 18.817], [1.717, 4.829, 19.511], [0.385, 1.988, 22.722], [5.526, 0.404, 18.019], [6.442, 2.332, 18.533], [1.863, -0.171, 20.274], [0.717, 7.237, 24.532], [1.862, 8.986, 24.106], [9.773, 3.737, 23.008], [9.642, 3.891, 20.718], [8.406, 7.24, 24.482], [8.407, 0.238, 24.48], [9.53, 7.332, 20.977], [8.364, 8.962, 20.353], [4.525, 0.241, 23.004], [3.1, 1.792, 20.276], [5.636, 8.99, 22.716], [9.541, 0.196, 20.721], [8.357, 5.492, 22.522], [4.337, 7.235, 20.989], [1.236, 2.081, 19.326], [0.026, 9.467, 14.343], [6.543, 5.731, 14.943], [3.963, 5.087, 14.208], [3.023, 9.471, 12.958], [7.657, 3.332, 16.026], [7.298, 7.849, 16.145], [0.96, 9.264, 16.143], [8.68, 1.707, 16.518], [3.862, 3.57, 15.308], [3.326, 6.801, 13.219], [3.985, 3.615, 20.83], [9.444, 8.962, 18.666], [2.798, 7.411, 19.067], [5.174, 3.642, 16.562], [2.394, 3.904, 16.359], [4.684, 9.23, 18.818], [9.19, 7.923, 14.114], [0.542, 4.561, 15.443], [6.146, 4.311, 18.169], [10.288, 0.414, 16.859], [7.504, 7.33, 19.444], [7.756, 1.923, 20.132], [0.973, 3.089, 14.212], [9.085, 5.101, 14.698], [1.725, 9.535, 17.843]]}, "run_times": ["melt and quench of 2 cells with the learned potential PET-MAD, 64 runs (170 atoms): 2,126 to 9,686 s each on 4 vCPUs (AMD EPYC, Intel Xeon).", "r²SCAN relaxation, 126 runs (170 atoms): 477 to 2,727 s each on 16 vCPUs (AMD EPYC, Intel Xeon).", "HSE06 single point, 4 runs (170 atoms): 732 to 1,342 s each on 16 vCPUs (AMD EPYC, Intel Xeon)."]}